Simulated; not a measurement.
{"formula": "AlCr5Se8", "space_group": "F-43m", "property": "electronic permittivity and Born charges", "method": {"name": "HSE06 perturbation theory, with the ions held, on the structure from r²SCAN, in its magnetic order", "program": "dft", "known_error": "In our tests of HSE06 on 15 magnetic insulators, beside four in which it gave no value or didn't finish, the electronic permittivity was typically 6% from the measured one, and no crystal's mean error was much over 10%, except in two compounds of Eu, whose values were 20 and 51% too high."}, "notes": ["The indices and the reflectance, at normal incidence, hold well below the gap and above the vibrations, and the polarisability is by Clausius and Mossotti's relation.", "Tensors have x along a and y in the plane of a and b, and a Born tensor is that of the atom at its site's listed position, with a row for each direction of the field. An element's sites are numbered in the structure's order.", "The structure's stability wasn't tested in HSE06.", "The remaining notes are on the crystal's structure and ground state.", "r²SCAN can choose the wrong magnetic order, or give one to a crystal that really has none."], "caution": "Some of these results are doubtful; see the notes after them.", "structure": {"cell": {"a": 10.602}, "sites": [["Al", "4a", 0, 0, 0], ["Cr", "4c", 0.25, 0.25, 0.25], ["Cr", "16e", 0.6221, 0.6221, 0.6221], ["Se", "16e", 0.3851, 0.3851, 0.3851], ["Se", "16e", 0.8677, 0.8677, 0.8677]], "relaxed_in": "r²SCAN", "starting_structure": "a calculated one from the Alexandria database"}, "values": {"electronic_permittivity": 12.0, "refractive_index": 3.47, "principal_refractive_indices": [3.466, 3.466, 3.466], "birefringence": 0.0, "reflectance_below_the_gap": 0.305, "electronic_polarisability_Å3_per_formula_unit": 55.9, "electronic_permittivity_tensor": [[12.0, 0, 0], [0, 12.0, 0], [0, 0, 12.0]], "born_charges_e": [{"site": "Al", "mean": 3.18}, {"site": "Cr1", "mean": -0.52}, {"site": "Cr2", "mean": 1.74, "tensor": [[1.74, 0.51, 0.51], [0.51, 1.74, 0.51], [0.51, 0.51, 1.74]]}, {"site": "Se1", "mean": -0.27, "tensor": [[-0.27, 0.34, 0.34], [0.34, -0.27, 0.34], [0.34, 0.34, -0.27]]}, {"site": "Se2", "mean": -2.13, "tensor": [[-2.13, -0.3, -0.3], [-0.3, -2.13, -0.3], [-0.3, -0.3, -2.13]]}]}, "ground_state": {"method": "r²SCAN", "program": "dft", "energy_above_hull_meV_per_atom": 0, "magnetic_order": "ferromagnetic"}, "notes_on_the_results": {"notes": ["Where the gap without exact exchange is narrow or closed, as it is here, HSE06's electronic permittivity can be far off.", "The remaining notes are on the crystal's structure and ground state.", "Without a U, the gap in r²SCAN of a compound with moments on an open d shell can be several times too narrow."]}, "run_times": {"this_property": ["HSE06 single point (14 atoms, 3×3×3 k-mesh, spin-polarised): 93 s on 16 vCPUs (Intel Xeon).", "HSE06 DFPT permittivity and Born charges with their ground state (14 atoms, 3×3×3 k-mesh, further k-points of its own for the field's response, spin-polarised): 11 min on 32 vCPUs (Intel Xeon).", "Together these used 6.3 vCPU-hours."]}}